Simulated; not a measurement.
{"fragment": "CH3C(CH)OH", "formula": "C3H5O", "face": "Rh(211)", "about": "Part of a network of reactions for the thermal atomic layer deposition of Rh on itself. The slab was cut from the crystal at rev-vdW-DF2's lattice (a = 3.811 Å), and is 8.4 Å thick, with its lowest 50% of atoms held. It has (111) terraces three atoms wide, between (100) steps. In rev-vdW-DF2's tests of this slab with Cl, CO and an adatom, a finer k-mesh than the energies' moved an energy of adsorption by up to 0.02 eV (1.3%), a wider cell (where the site was the same) by 0.006 eV (0.4%), and more held layers by 0.03 eV (1.7%), where the percentages are of those energies' mean size. The clean slab has no moment in rev-vdW-DF2, but r²SCAN+rVV10 has a magnetic state that is 2 meV an atom lower, which isn't used.", "method": "Plane-wave PAW DFT. rev-vdW-DF2 made the structures and vibrations, from starts that learned potentials proposed, and r²SCAN+rVV10, optB88-vdW and RPBE are single points on those structures. optB88-vdW is close kin to rev-vdW-DF2, so their agreement shows little, and RPBE has no dispersion, so it binds large fragments too weakly. A star marks what is adsorbed. Each fragment is alone in its cell on a clean face, where a film that grows is crowded and rough. Energies are electronic, with no zero-point energy unless they say so. The slab is Rh72, with its lowest 36 atoms held, in a cell of 1.07 nm² by 25 Å, with a dipole correction. Its k-mesh is 2×2 shifted for structures and 3×3 for energies, which are extrapolated from a Gaussian smearing of 0.2 eV. Each energy had a search for lower electronic states. rev-vdW-DF2's also tested for a magnet, and the other methods have spin only where it found one. Free molecules and solids were relaxed in rev-vdW-DF2 too, in cells and meshes of their own, and each method has one cutoff for them and the slab. Atoms count as bonded within 1.22 times the sum of their covalent radii plus 0.1 Å, and hollows of different stacking aren't told apart. Wavenumbers are with the slab held still, so by the reduced mass the stretch of a bond to one of its atoms is too low, by up to about half where that atom is much the lighter.", "search": "The learned potential PET-MAD relaxed 112 starts, which were made by docking it at random sites. It then tried 64 changes to the lowest. Another learned potential relaxed 144 more starts. DFT relaxed 5 of the proposed structures.", "known_errors": ["Against 9 binding energies of H, O and small molecules on Ru, Rh and Ir, derived from measurements, the mean absolute error was 0.33 eV (29% of the mean size) in rev-vdW-DF2, 0.49 (43%) in r²SCAN+rVV10, 0.33 (29%) in optB88-vdW and 0.29 (25%) in RPBE. In rev-vdW-DF2, all of them were too strong. RPBE's error is mostly that of NH₃ and two alkanes, which it binds too weakly or not at all. In rev-vdW-DF2, 7 differences between them of over 0.2 eV (0.61 on average) were 25% off, and 100% had the right sign. So rev-vdW-DF2 missed our pass mark (0.2 eV and 25%, with differences under 50% off and 85% right in sign). Trends between faces are barely tested. No measured case had a halogen, a precursor or a large ligand, or was on Mo or a compound.", "A random 75 early fragments were searched again, about three times as hard and from another seed. In rev-vdW-DF2 that found a state over 0.1 eV lower (3% of a mean formation energy) in 6 of them, by at most 0.8 eV. The larger ones among them had had about 50 to 65 starts on PET-MAD, where later ones have 112."], "formation_energy_eV": {"reaction": "3 CH4(g) + H2O(g) → CH3C(CH)OH* + 4.5 H2(g)", "rev-vdW-DF2": 2.07, "r²SCAN+rVV10": 2.27, "optB88-vdW": 2.05, "RPBE": 3.3, "range": "1.25 eV, 52% of their mean size (0.22 eV without RPBE)", "signs": "agree"}, "in_rev-vdW-DF2": {"bonded": "C to 2 Rh; C to 1 Rh", "bonds_to_the_slab_Å": {"C1–Rh(s)": [2.01, 2.11], "C3–Rh(s)": [2.4]}, "own_bonds_Å": {"C1–H2": 1.1, "C1–C3": 1.41, "C3–C4": 1.5, "C4–H5": 1.1, "C4–H6": 1.1, "C4–H7": 1.09, "C3–O8": 1.35, "O8–H9": 0.99}, "bader_charge_e": -0.08, "bader_charges_e": {"C1": -0.24, "H2": 0.05, "C3": 0.53, "C4": 0.04, "H5": 0.04, "H6": 0.03, "H7": 0.02, "O8": -1.08, "H9": 0.54}, "work_function_eV": {"clean": 5.15, "with_it": 4.7}, "d_band_centre_of_the_bonded_atoms_when_clean_eV": -1.59, "largest_move_of_a_slab_atom_Å": 0.08, "wavenumbers_cm-1": "40 61 104 153 176 246 353 449 485 602 607 739 836 983 996 1043 1165 1308 1351 1390 1418 1450 2938 2986 2999 3058 3250", "poses_and_their_eV_above_it_on_the_structures_mesh": [["C to 2 Rh; C to 1 Rh", 0.0], ["C to 2 Rh; C to 1 Rh; O to 1 Rh", 0.08], ["C to 2 Rh; C to 1 Rh; O to 1 Rh", 0.23]], "structure_Å": "C1 0.00 0.00 1.61; H2 -0.56 -0.79 2.14; C3 1.24 0.38 2.17; C4 1.91 -0.35 3.30; H5 2.99 -0.42 3.11; H6 1.78 0.22 4.23; H7 1.49 -1.35 3.42; O8 1.82 1.57 1.94; H9 1.33 2.04 1.21; Rh(s) 1.21 -0.78 0.07; Rh(s) -0.91 0.92 0.07"}, "run_times": ["a search for a fragment's poses with the learned potential PET-MAD (81 atoms): 502 s on 16 vCPUs (Intel Xeon).", "relaxations with a learned potential, and not DFT (81 atoms): 11 s on one shared H100.", "rev-vdW-DF2 relaxation of a slab, 6 runs (72 to 81 atoms): 34 to 400 s each on 16 vCPUs (AMD EPYC, Intel Xeon).", "rev-vdW-DF2 single point on a slab, with a search for lower electronic states, 4 runs (72 to 81 atoms): 25 to 405 s each on 16 vCPUs (AMD EPYC).", "r²SCAN+rVV10 single point on a slab, with a search for lower electronic states, 2 runs (72 to 81 atoms): 122 to 177 s each on 16 vCPUs (AMD EPYC).", "optB88-vdW single point on a slab, with a search for lower electronic states, 2 runs (72 to 81 atoms): 38 to 126 s each on 16 vCPUs (AMD EPYC, Intel Xeon).", "RPBE single point on a slab, with a search for lower electronic states, 2 runs (72 to 81 atoms): 29 to 100 s each on 16 vCPUs (AMD EPYC, Intel Xeon).", "rev-vdW-DF2 force constants of an adsorbate by finite differences in the DFT code, 2 runs (81 atoms): 393 to 772 s each on 16 vCPUs (AMD EPYC)."]}